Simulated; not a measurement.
{"material": "amorphous SiO₂/largely crystalline HfO₂ with an oxide layer of 75% Ga and 25% Nb", "family": "dipole layers between amorphous silica and largely crystalline hafnia", "design": {"dopant": "Nb", "codopant": "Ga", "share": 75}, "added_cations_1e14_per_cm2": {"Ga": 5.44, "Nb": 1.81}, "method": "Learned potentials made this structure. NEP89 quenched the two films, and PET-MAD relaxed them, and then, with every mass set to 25 u, melted the middle of the stack at 5000 K, held it at 3200 K for 4.5 ps, cooled it to 1400 K in 9 ps and then to 100 K, and relaxed it. r²SCAN at 500 eV (PAW, Γ point, dipole correction) then relaxed it for up to 12 steps, towards 0.12 eV/Å. Atoms tagged 0 stayed where the potentials put them, and those tagged 2 moved as one body. The undoped stacks' and crystalline oxides' values were calculated beforehand in the DFT code, with the same PAW files. A threshold shift is the vacuum step of a blank, which is the same stack with a layer of HfO₂, less this stack's.", "check_against_measurements": "This method missed its check: for six elements, differences between mean shifts were 0.32 V off, where 0.25 was allowed and predicting no change gives 0.44. That supports a large change's direction, and not its size. The other quantities are unchecked. No measured shift was compared for Ga. No measured shift was compared for Nb.", "limits": "There is no silicon channel, gate metal or fixed charge, and the layer was put at the interface by hand. The potentials have no explicit long-range electrostatics. PET-MAD's energies favour large dipoles more than r²SCAN's do, so it probably exaggerates differences between layers. The slab's free faces can set its gap. The melt's height is fixed by an assumed volume for each oxide, which the added thickness mostly repeats.", "note": "This is one small glass. Its step scatters from glass to glass by 0.6 to 1.2 V, depending on the layer, so only the mean of many is a prediction. A state's shares are as the DFT code divides it among the atoms, and another division would give other shares.", "zero_of_the_shifts": "The blank only adds HfO₂ to HfO₂, which should shift nothing, yet its vacuum step lies 0.26 ± 0.05 V from that of the stack with no layer, for an unknown cause. So the zero of these shifts is unsure by about that much, and those from the blank were mostly more negative than the measured ones.", "threshold_shift_of_all_cells_V": {"mean": 0.107, "standard_error": 0.062, "cells": 126, "mean_from_the_stack_with_no_layer": 0.369}, "r2SCAN": {"vacuum_step_hafnia_less_silica_eV": -1.454, "slab_gap_eV": 3.201, "highest_filled_state_shares": {"Si": 0.0, "O": 0.94, "Hf": 0.02, "Nb": 0.0, "Ga": 0.04}, "lowest_empty_state_shares": {"Si": 0.04, "O": 0.32, "Hf": 0.0, "Nb": 0.65, "Ga": 0.0}, "threshold_shift_V": 0.049, "largest_force_left_eV_per_angstrom": 0.081, "dopants": {"Ga": {"effective_coordination_number": 4.06, "oxygen_bond_angstrom": 1.857, "share_of_its_oxygens_on_Si": 0.2, "share_of_its_oxygens_on_Hf": 0.65}, "Nb": {"effective_coordination_number": 4.31, "oxygen_bond_angstrom": 1.876, "share_of_its_oxygens_on_Si": 0.44, "share_of_its_oxygens_on_Hf": 0.22}}, "Si_O_Si_bridges": 42, "oxygens_on_one_Si": 12, "O_O_bonds": 0}, "structure_from_the_learned_potentials": {"cell_angstrom": [10.5, 10.5, 29.0], "elements": "Si O Si O O Si Si O Si O O O O Si O Si O O O O Si O Si O O Si Si Si O O O O Si O O Si O O O Si O O O Si O Si O O O O O O O Si Si O O O O O O O Si Si Si O Si O O Si O O O Hf O O O Hf Hf O Hf O O O O O O O O O O Hf O O O Hf O O O Hf O O O O O Hf O O O Hf O Hf O Hf Hf O Hf O O O O O Hf Hf O Hf Hf O O O Hf O Hf Hf O O Hf O O O Hf O Hf Hf Nb Ga O O O O O O O O O Ga O Ga O Ga O Nb O O Ga Ga", "tags": "0000110001101111111110100001111010101101010011010100110011100000000011001221112122121221222111111121221122212212212212111222111122122112212221111111111111111111111111", "positions_angstrom": [[4.75, 7.036, 8.75], [2.42, 5.132, 6.004], [0.911, 1.338, 6.269], [9.968, 1.146, 5.5], [9.602, 0.778, 10.029], [7.46, 5.775, 9.399], [4.015, 5.354, 6.381], [6.361, 6.863, 8.96], [9.177, 10.267, 5.933], [10.275, 8.428, 9.838], [4.336, 0.302, 19.529], [8.077, 5.046, 8.102], [4.311, 5.692, 17.557], [3.952, 0.73, 11.296], [6.843, 4.754, 10.535], [10.397, 8.255, 11.448], [2.404, 0.927, 11.887], [1.236, 9.096, 11.879], [4.525, 1.02, 9.766], [2.306, 8.424, 9.658], [1.462, 4.763, 9.461], [4.184, 5.686, 7.99], [3.292, 8.243, 10.935], [8.884, 2.545, 8.214], [4.571, 6.675, 5.593], [6.017, 2.934, 6.356], [1.333, 4.062, 6.597], [8.237, 1.209, 10.845], [4.035, 9.581, 11.445], [0.348, 6.682, 11.653], [6.419, 6.979, 15.434], [9.097, 10.41, 7.573], [2.947, 5.44, 12.162], [2.568, 8.235, 5.612], [4.733, 1.754, 12.352], [8.727, 3.839, 7.241], [9.111, 8.575, 12.313], [7.076, 1.042, 9.748], [7.56, 3.459, 6.152], [9.819, 5.576, 11.079], [10.188, 4.301, 6.604], [6.834, 3.694, 13.025], [1.618, 2.688, 5.763], [0.97, 7.788, 8.965], [1.15, 6.214, 8.872], [1.393, 10.473, 12.787], [4.386, 8.223, 7.689], [7.779, 0.516, 12.188], [6.209, 0.022, 7.608], [8.43, 2.771, 11.133], [0.701, 8.116, 7.43], [10.209, 9.089, 5.412], [0.087, 4.384, 10.258], [6.754, 2.383, 16.242], [6.171, 10.5, 5.978], [0.667, 1.459, 7.868], [8.772, 6.38, 10.125], [8.916, 4.985, 12.272], [4.348, 7.216, 10.275], [5.818, 1.536, 5.517], [7.659, 10.104, 5.402], [1.819, 3.884, 8.119], [4.148, 8.184, 6.067], [5.887, 1.155, 8.718], [1.2, 8.951, 6.126], [4.926, 4.071, 5.964], [9.696, 1.158, 8.458], [5.078, 9.391, 5.477], [2.09, 5.164, 13.482], [7.724, 4.053, 11.715], [1.77, 10.483, 6.138], [5.759, 2.565, 7.927], [4.323, 7.64, 19.445], [4.369, 2.426, 23.173], [0.369, 9.43, 21.585], [6.62, 4.088, 19.91], [2.167, 9.567, 17.676], [5.672, 9.314, 19.352], [7.035, 7.676, 22.07], [3.647, 2.271, 18.19], [4.372, 5.925, 23.172], [3.226, 0.677, 23.595], [6.833, 7.617, 19.954], [5.668, 7.674, 23.543], [8.882, 2.804, 18.595], [0.371, 5.928, 21.585], [5.62, 9.429, 21.586], [6.804, 6.176, 17.888], [0.416, 4.176, 23.54], [8.145, 2.426, 21.782], [8.148, 5.926, 21.78], [2.654, 4.104, 18.265], [9.32, 5.638, 18.362], [7.369, 9.368, 18.041], [4.135, 4.213, 19.679], [5.528, 5.786, 19.446], [1.819, 6.034, 18.065], [9.383, 0.532, 19.958], [8.476, 4.176, 23.593], [0.389, 6.197, 19.498], [5.617, 2.427, 21.586], [3.227, 7.677, 23.594], [1.106, 1.259, 15.541], [1.618, 7.861, 19.83], [0.366, 2.425, 21.582], [9.621, 2.425, 23.169], [3.225, 4.177, 23.598], [7.131, 9.78, 14.871], [5.667, 4.175, 23.542], [9.624, 9.425, 23.173], [6.76, 0.706, 19.899], [9.62, 5.925, 23.17], [0.419, 0.677, 23.542], [0.622, 10.007, 16.195], [1.784, 4.176, 22.069], [2.897, 9.427, 21.783], [5.293, 2.39, 19.503], [5.62, 5.926, 21.585], [6.256, 1.943, 17.751], [2.001, 9.723, 14.165], [2.332, 4.0, 16.203], [8.478, 0.678, 23.597], [4.371, 9.426, 23.172], [7.034, 0.676, 22.071], [2.809, 7.131, 15.59], [0.161, 9.428, 19.401], [8.776, 10.016, 13.612], [4.843, 8.862, 17.251], [2.894, 2.427, 21.784], [2.898, 5.925, 21.783], [8.13, 0.835, 18.24], [5.667, 0.678, 23.544], [1.784, 0.676, 22.068], [3.088, 7.617, 17.901], [9.807, 9.191, 15.096], [8.146, 9.427, 21.789], [1.786, 7.676, 22.068], [1.517, 0.65, 19.864], [8.477, 7.674, 23.596], [0.418, 7.678, 23.541], [7.033, 4.176, 22.068], [1.231, 4.235, 19.904], [8.316, 7.506, 18.404], [0.05, 2.194, 19.539], [5.135, 3.26, 13.494], [5.82, 5.47, 16.346], [4.326, 4.602, 12.384], [10.152, 8.29, 17.744], [10.135, 0.343, 17.742], [8.082, 1.488, 16.215], [5.668, 2.216, 15.052], [4.64, 8.816, 14.18], [3.035, 7.208, 12.293], [1.158, 2.656, 17.972], [9.912, 4.012, 15.93], [2.847, 0.641, 18.532], [9.484, 7.739, 20.027], [2.906, 5.306, 15.126], [4.708, 4.697, 14.936], [2.954, 8.168, 14.061], [10.447, 0.57, 13.06], [5.835, 8.711, 15.551], [7.086, 4.01, 16.418], [2.541, 4.947, 10.67], [0.786, 2.909, 16.108], [8.812, 4.182, 17.314]]}, "structure_after_r2SCAN": {"cell_angstrom": [10.5, 10.5, 29.0], "elements": "Si O Si O O Si Si O Si O O O O Si O Si O O O O Si O Si O O Si Si Si O O O O Si O O Si O O O Si O O O Si O Si O O O O O O O Si Si O O O O O O O Si Si Si O Si O O Si O O O Hf O O O Hf Hf O Hf O O O O O O O O O O Hf O O O Hf O O O Hf O O O O O Hf O O O Hf O Hf O Hf Hf O Hf O O O O O Hf Hf O Hf Hf O O O Hf O Hf Hf O O Hf O O O Hf O Hf Hf Nb Ga O O O O O O O O O Ga O Ga O Ga O Nb O O Ga Ga", "tags": "0000110001101111111110100001111010101101010011010100110011100000000011001221112122121221222111111121221122212212212212111222111122122112212221111111111111111111111111", "positions_angstrom": [[4.75, 7.036, 8.75], [2.42, 5.132, 6.004], [0.911, 1.338, 6.269], [9.968, 1.146, 5.5], [9.598, 0.77, 10.023], [7.471, 5.792, 9.394], [4.015, 5.354, 6.381], [6.361, 6.863, 8.96], [9.177, 10.267, 5.933], [10.291, 8.452, 9.836], [4.683, -0.07, 19.343], [8.077, 5.046, 8.102], [4.621, 5.356, 17.379], [4.02, 0.636, 11.235], [6.854, 4.792, 10.543], [10.416, 8.314, 11.451], [2.521, 0.875, 11.903], [1.334, 9.076, 11.812], [4.504, 0.952, 9.689], [2.328, 8.405, 9.613], [1.465, 4.757, 9.452], [4.184, 5.686, 7.99], [3.267, 8.191, 10.918], [8.884, 2.545, 8.214], [4.571, 6.675, 5.593], [6.017, 2.934, 6.356], [1.333, 4.062, 6.597], [8.254, 1.246, 10.841], [4.087, 9.495, 11.4], [0.332, 6.733, 11.673], [6.678, 6.66, 15.222], [9.097, 10.41, 7.573], [3.056, 5.309, 12.092], [2.568, 8.235, 5.612], [4.887, 1.612, 12.237], [8.727, 3.839, 7.241], [9.184, 8.754, 12.324], [7.04, 1.036, 9.801], [7.56, 3.459, 6.152], [9.835, 5.617, 11.08], [10.188, 4.301, 6.604], [6.941, 3.612, 12.985], [1.618, 2.688, 5.763], [0.97, 7.788, 8.965], [1.145, 6.213, 8.88], [1.539, 10.397, 12.794], [4.386, 8.223, 7.689], [7.898, 0.65, 12.261], [6.209, 0.022, 7.608], [8.474, 2.825, 11.012], [0.701, 8.116, 7.43], [10.209, 9.089, 5.412], [0.11, 4.412, 10.286], [7.035, 2.033, 15.976], [6.171, 10.5, 5.978], [0.667, 1.459, 7.868], [8.792, 6.4, 10.106], [8.934, 5.01, 12.263], [4.329, 7.164, 10.265], [5.818, 1.536, 5.517], [7.659, 10.104, 5.402], [1.819, 3.884, 8.119], [4.148, 8.184, 6.067], [5.887, 1.155, 8.718], [1.2, 8.951, 6.126], [4.926, 4.071, 5.964], [9.696, 1.158, 8.458], [5.078, 9.391, 5.477], [2.212, 5.023, 13.422], [7.77, 4.068, 11.673], [1.77, 10.483, 6.138], [5.759, 2.565, 7.927], [4.674, 7.238, 19.295], [4.726, 2.017, 22.933], [0.725, 9.021, 21.344], [6.98, 3.69, 19.661], [2.447, 9.186, 17.552], [6.005, 8.919, 19.134], [7.391, 7.267, 21.83], [3.975, 1.87, 17.962], [4.728, 5.516, 22.932], [3.582, 0.268, 23.354], [7.203, 7.236, 19.713], [6.024, 7.266, 23.302], [9.183, 2.404, 18.346], [0.727, 5.519, 21.344], [5.976, 9.02, 21.346], [7.136, 5.809, 17.659], [0.772, 3.767, 23.299], [8.501, 2.017, 21.541], [8.504, 5.517, 21.539], [2.991, 3.712, 18.046], [9.656, 5.258, 18.109], [7.676, 8.983, 17.78], [4.496, 3.81, 19.436], [5.871, 5.392, 19.222], [2.121, 5.624, 17.844], [9.688, 0.108, 19.712], [8.832, 3.767, 23.352], [0.712, 5.766, 19.273], [5.973, 2.018, 21.346], [3.584, 7.268, 23.354], [1.522, 0.934, 15.422], [1.967, 7.441, 19.582], [0.722, 2.016, 21.341], [9.977, 2.016, 22.929], [3.581, 3.768, 23.357], [7.228, 9.538, 14.785], [6.023, 3.766, 23.302], [9.98, 9.016, 22.932], [7.115, 0.32, 19.642], [9.976, 5.516, 22.929], [0.775, 0.268, 23.301], [0.947, 9.667, 16.006], [2.14, 3.767, 21.828], [3.254, 9.018, 21.542], [5.651, 1.997, 19.262], [5.976, 5.517, 21.345], [6.607, 1.52, 17.482], [2.173, 9.48, 14.076], [2.644, 3.648, 15.982], [8.834, 0.269, 23.356], [4.728, 9.018, 22.931], [7.39, 0.267, 21.831], [2.996, 6.897, 15.523], [0.516, 9.052, 19.167], [8.896, 10.168, 13.71], [5.094, 8.514, 17.126], [3.251, 2.018, 21.543], [3.254, 5.516, 21.542], [8.457, 0.43, 17.976], [6.024, 0.269, 23.303], [2.14, 0.267, 21.827], [3.365, 7.244, 17.8], [9.96, 9.088, 14.99], [8.502, 9.018, 21.548], [2.142, 7.267, 21.828], [1.858, 0.28, 19.637], [8.833, 7.264, 23.356], [0.774, 7.269, 23.3], [7.39, 3.767, 21.828], [1.592, 3.837, 19.694], [8.659, 7.141, 18.155], [0.363, 1.787, 19.288], [5.258, 3.094, 13.4], [6.125, 5.154, 16.15], [4.419, 4.445, 12.283], [10.461, 7.998, 17.483], [10.494, 0.073, 17.548], [8.372, 1.138, 15.816], [5.859, 1.959, 14.874], [4.804, 8.504, 14.058], [3.059, 7.08, 12.237], [1.446, 2.353, 17.75], [10.186, 3.639, 15.686], [3.207, 0.244, 18.322], [9.851, 7.341, 19.759], [3.093, 5.091, 15.034], [4.899, 4.488, 14.811], [3.107, 7.922, 13.978], [10.644, 0.571, 13.112], [6.027, 8.364, 15.401], [7.369, 3.65, 16.209], [2.591, 4.883, 10.611], [1.088, 2.581, 15.889], [9.1, 3.804, 17.084]]}, "run_times": ["melt and quench of 2 cells with the learned potential PET-MAD, 64 runs (166 atoms): 2,062 to 4,913 s each on 4 vCPUs (AMD EPYC, Intel Xeon).", "r²SCAN relaxation, 128 runs (166 atoms): 105 to 1,262 s each on 16 vCPUs (AMD EPYC, Intel Xeon).", "HSE06 single point, 4 runs (166 atoms): 441 to 734 s each on 16 vCPUs (AMD EPYC)."]}